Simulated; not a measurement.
{"material": "Ni(001) on LaScO₃(010) (orthorhombic perovskite structure)", "family": "metal films on oxides and halides", "design": {"metal": "Ni(001)", "substrate": "LaScO3(010)"}, "interface": "Ni(001) on LaScO₃(010) (orthorhombic perovskite structure)", "metal_structure": "fcc", "model": "A clean film on a clean face, at 0 K. It is strained to a common cell with at least six of its atoms to a layer, and never to a smaller one or a multiple of that, even where the two lattices match, so it usually meets the face at many different sites. The work of adhesion is the work to part them, or twice the metal's surface energy if that is less. The contact angle follows from it by the Young–Dupré equation.", "method": "r²SCAN+rVV10 with PAW, in the DFT code. The learned potential PET-MAD searched for the face's reconstruction and the film's placing, and DFT relaxed the lowest that it found, with the ceramic's lower half held and the film's outer layers rigid. There is no dipole correction. The film was laid on two reconstructions. The first is from a search of the face's smallest cell, and the second is the lowest that fits this cell from further searches, of larger cells too. The work is counted from the more stable interface, which is the second, to the lower of the two bare slabs and of the two free films. The structures, the distances and the work before the sides relax are that interface's. The ceramic's surface energy is that of the lowest reconstruction that PET-MAD found in short searches of the face's smallest cell and of larger ones, by r²SCAN+rVV10, with its own PAW datasets and a smooth cutoff centred on 540 eV. It was relaxed on the slab's top, and the underside's share was taken off, so that the value is for a slab with it on both faces. A longer search might lower it. Each material's crystal, the ceramic's surface energy and the metal's were calculated once beforehand, and aren't among this design's timed runs. The crystals are from the DFT code, and a surface energy whose method isn't given above is from the DFT code.", "check_against_measurements": {"summary": "The work of adhesion was compared with published wetting, mostly read at second hand (Harding 1970, Ogino 1973, Li 1992, Gladkikh 2015, and others). Nearly all is of liquid drops, whose works were divided by 0.78, the median ratio of the liquids' measured tensions to the calculated surface energies. On 46 pairs, changes were 0.73 J/m² off, against 0.84 for predicting none, but changes of substrate alone were no better than predicting none, and Fe, Co and Ni on silica came out about 1 J/m² too low. So the least change is supported only for a change of metal. A single contact angle, fitted to all pairs, does better, at 0.60. Pairs that reacted in the laboratory were left out, though some are allowed here, such as Ti on MgO. The angle was not scored, and the height and the barrier are unchecked. Three pairs that were found later, on Y₂O₃ and BaTiO₃, were missed by 0.4 to 0.6 J/m², and leave those figures nearly as they are. Only 16 of the listed crystals were compared, so the rest are unchecked, as are films of Sb, Bi and compounds.", "properties": {"work of adhesion": {"bar": "missed, with an error in a change of 0.73 J/m² where at most 0.45 was allowed, and 73% of signs right where 80% were needed", "least_change_taken_as_resolved": "0.8 J/m²"}}, "failed": {"a work of adhesion's change between two substrates": "an error in a change of 0.68 J/m², against a bar of 0.45 and 0.60 for predicting no change"}}, "warnings": ["This face is polar, so half of its outermost plane was moved to the slab's other side. A real one may be compensated otherwise.", "The pair was screened for reactions by a potential with no spin, which can miss this metal's."], "caution": "Some of these results are doubtful; see the notes after them.", "work_of_adhesion_J_per_m2": 1.33, "work_to_part_J_per_m2": 1.33, "work_to_part_before_sides_relax_J_per_m2": 1.86, "work_to_part_by_PET_MAD_J_per_m2": 0.87, "given_back_as_sides_relax_J_per_m2": {"film": 0.26, "ceramic": 0.27}, "contact_angle_degrees": 123, "metal_surface_energy_J_per_m2": 2.91, "ceramic_surface_energy_mean_of_both_faces_J_per_m2": 1.75, "first_layer_above_highest_ceramic_atom_angstrom": 1.59, "first_layer_to_nearest_ceramic_atom": {"Ni–Sc": {"least_angstrom": 2.37, "mean_angstrom": 3.38, "film_atoms": 22, "film_atoms_near_the_least": 7, "near_means_within_angstrom": 0.35}, "Ni–O": {"least_angstrom": 1.87, "mean_angstrom": 2.74, "film_atoms": 22, "film_atoms_near_the_least": 9, "near_means_within_angstrom": 0.35}, "Ni–La": {"least_angstrom": 3.61, "mean_angstrom": 4.11, "film_atoms": 22, "film_atoms_near_the_least": 9, "near_means_within_angstrom": 0.35}}, "in_the_top_angstrom_of_a_cell_of_the_bare_face": "8 O and 4 Sc, over the 4 cells that the film spans, for the reconstruction under the film", "area_angstrom2": 130.9, "film_principal_strains": [0.0405, -0.0484], "angle_as_laid_between_film_shortest_in_plane_bond_and_face_shortest_repeat_degrees": 24.4, "k_mesh": [5, 1, 1], "electron_barrier_with_HSE06_edges_eV": 2.93, "ceramic_HSE06_gap_on_its_mesh_eV": 5.86, "barrier_range_over_the_middle_atoms_eV": 0.38, "barrier_definition": "The bulk's HSE06 conduction edge, lined up on the electrostatic potential at the slab's middle atoms, less the slab's r²SCAN+rVV10 Fermi level. The range is the span of those atoms' line-ups. That span is between single sites of a thin, relaxed slab, and isn't the mean's error. In 173 test designs the innermost atoms alone moved the mean by at most about 0.25 eV.", "crystals": ["LaScO₃ is indexed in Pnma, with a = 5.776 Å, b = 8.071 Å, c = 5.665 Å, as DFT relaxed it. It started from the Crystallography Open Database's entry 1532823, which PET-MAD relaxed first."], "structure_relaxed_by_PET_MAD": {"cell_angstrom": [[5.665, 0.0, 0.0], [0.0, 23.103, 0.0], [0.0, 0.0, 34.051]], "elements": ["Sc", "Sc", "Sc", "Sc", "O", "O", "O", "O", "O", "O", "O", "O", "La", "La", "La", "La", "La", "La", "La", "La", "O", "O", "O", "O", "O", "O", "O", "O", "O", "O", "O", "O", "O", "O", "O", "O", "Sc", "Sc", "Sc", "Sc", "Sc", "Sc", "Sc", "Sc", "O", "O", "O", "O", "O", "O", "O", "O", "La", "La", "La", "La", "La", "La", "La", "La", "O", "O", "O", "O", "O", "O", "O", "O", "O", "O", "O", "O", "O", "O", "O", "O", "Sc", "Sc", "Sc", "Sc", "Sc", "Sc", "Sc", "Sc", "O", "O", "O", "O", "O", "O", "O", "O", "La", "La", "La", "La", "La", "La", "La", "La", "O", "O", "O", "O", "O", "O", "O", "O", "O", "O", "O", "O", "O", "O", "O", "O", "Sc", "Sc", "Sc", "Sc", "Sc", "Sc", "Sc", "Sc", "O", "O", "O", "O", "O", "O", "O", "O", "La", "La", "La", "La", "La", "La", "La", "La", "O", "O", "O", "O", "O", "O", "O", "O", "O", "O", "O", "O", "O", "O", "O", "O", "Sc", "Sc", "Sc", "Sc", "Ni", "Ni", "Ni", "Ni", "Ni", "Ni", "Ni", "Ni", "Ni", "Ni", "Ni", "Ni", "Ni", "Ni", "Ni", "Ni", "Ni", "Ni", "Ni", "Ni", "Ni", "Ni", "Ni", "Ni", "Ni", "Ni", "Ni", "Ni", "Ni", "Ni", "Ni", "Ni", "Ni", "Ni", "Ni", "Ni", "Ni", "Ni", "Ni", "Ni", "Ni", "Ni", "Ni", "Ni", "Ni", "Ni", "Ni", "Ni", "Ni", "Ni", "Ni", "Ni", "Ni", "Ni", "Ni", "Ni", "Ni", "Ni", "Ni", "Ni", "Ni", "Ni", "Ni", "Ni", "Ni", "Ni", "Ni", "Ni", "Ni", "Ni", "Ni", "Ni", "Ni", "Ni", "Ni", "Ni", "Ni", "Ni", "Ni", "Ni", "Ni", "Ni", "Ni", "Ni", "Ni", "Ni", "Ni", "Ni"], "positions_angstrom": [[2.74, 2.979, 5.5], [2.74, 8.755, 5.5], [2.74, 14.53, 5.5], [2.74, 20.306, 5.5], [1.393, 1.767, 5.837], [1.393, 7.543, 5.837], [1.393, 13.319, 5.837], [1.393, 19.094, 5.837], [1.782, 4.508, 5.894], [1.782, 10.283, 5.894], [1.782, 16.059, 5.894], [1.782, 21.835, 5.894], [2.696, 0.258, 7.429], [2.696, 6.034, 7.429], [2.696, 11.81, 7.429], [2.696, 17.586, 7.429], [0.179, 3.242, 7.424], [0.179, 9.017, 7.424], [0.179, 14.793, 7.424], [0.179, 20.569, 7.424], [3.546, 2.675, 7.278], [3.546, 8.45, 7.278], [3.546, 14.226, 7.278], [3.546, 20.002, 7.278], [4.959, 5.476, 7.501], [4.959, 11.252, 7.501], [4.959, 17.028, 7.501], [4.959, 22.804, 7.501], [1.659, 4.567, 9.017], [1.659, 10.343, 9.017], [1.659, 16.119, 9.017], [1.659, 21.894, 9.017], [1.191, 1.709, 8.992], [1.191, 7.485, 8.992], [1.191, 13.261, 8.992], [1.191, 19.037, 8.992], [2.867, 2.889, 9.463], [2.867, 8.665, 9.463], [2.867, 14.441, 9.463], [2.867, 20.216, 9.463], [5.61, 0.015, 9.402], [5.61, 5.791, 9.402], [5.61, 11.566, 9.402], [5.61, 17.342, 9.402], [3.99, 1.208, 9.883], [3.99, 6.984, 9.883], [3.99, 12.759, 9.883], [3.99, 18.535, 9.883], [4.49, 4.072, 9.923], [4.49, 9.847, 9.923], [4.49, 15.623, 9.923], [4.49, 21.399, 9.923], [2.88, 5.53, 11.47], [2.88, 11.305, 11.47], [2.88, 17.081, 11.47], [2.88, 22.857, 11.47], [5.61, 2.636, 11.471], [5.61, 8.411, 11.471], [5.61, 14.187, 11.471], [5.61, 19.963, 11.471], [2.289, 3.058, 11.447], [2.289, 8.834, 11.447], [2.289, 14.61, 11.447], [2.289, 20.385, 11.447], [0.55, 0.185, 11.461], [0.55, 5.961, 11.461], [0.55, 11.737, 11.461], [0.55, 17.512, 11.461], [4.507, 4.068, 13.063], [4.507, 9.844, 13.063], [4.507, 15.619, 13.063], [4.507, 21.395, 13.063], [3.99, 1.18, 13.063], [3.99, 6.956, 13.063], [3.99, 12.732, 13.063], [3.99, 18.507, 13.063], [0.0, 0.0, 13.481], [0.0, 5.776, 13.481], [0.0, 11.552, 13.481], [0.0, 17.327, 13.481], [2.832, 2.888, 13.481], [2.832, 8.664, 13.481], [2.832, 14.439, 13.481], [2.832, 20.215, 13.481], [1.162, 1.704, 13.924], [1.166, 7.47, 13.906], [1.164, 13.243, 13.929], [1.167, 19.024, 13.899], [1.674, 4.589, 13.912], [1.667, 10.359, 13.9], [1.681, 16.137, 13.904], [1.675, 21.918, 13.892], [2.762, 0.247, 15.497], [2.762, 6.048, 15.499], [2.742, 11.788, 15.514], [2.787, 17.587, 15.484], [0.068, 3.14, 15.515], [0.072, 8.892, 15.493], [0.057, 14.699, 15.51], [0.074, 20.44, 15.482], [3.397, 2.683, 15.532], [3.404, 8.487, 15.52], [3.384, 14.216, 15.525], [3.412, 20.016, 15.481], [5.108, 5.581, 15.532], [5.067, 11.333, 15.531], [5.136, 17.141, 15.507], [5.084, 22.887, 15.496], [1.695, 4.598, 17.11], [1.609, 10.339, 17.024], [1.727, 16.168, 17.114], [1.647, 21.881, 17.009], [1.13, 1.699, 17.098], [1.226, 7.439, 17.031], [1.099, 13.293, 17.143], [1.225, 18.999, 17.042], [2.821, 2.881, 17.554], [2.803, 8.704, 17.581], [2.847, 14.459, 17.53], [2.844, 20.24, 17.504], [5.657, 23.045, 17.505], [0.03, 5.795, 17.536], [5.621, 11.488, 17.562], [0.05, 17.344, 17.518], [3.969, 1.141, 18.027], [4.078, 7.061, 18.034], [3.939, 12.711, 18.087], [4.08, 18.571, 17.923], [4.517, 4.071, 18.063], [4.459, 9.875, 18.147], [4.577, 15.586, 17.88], [4.505, 21.394, 17.995], [2.954, 5.622, 19.541], [2.781, 11.256, 19.783], [2.941, 17.352, 19.531], [2.831, 22.745, 19.673], [5.548, 2.332, 19.546], [-0.096, 8.461, 19.706], [5.635, 14.034, 19.403], [0.001, 20.07, 19.599], [3.783, 1.119, 21.218], [1.982, 4.814, 21.562], [3.566, 12.714, 21.686], [2.01, 16.596, 21.779], [4.345, 18.652, 21.065], [4.671, 3.888, 21.22], [4.252, 6.871, 21.224], [4.61, 15.672, 20.814], [0.658, 6.162, 19.523], [0.611, 11.732, 19.534], [0.646, 17.686, 19.552], [0.609, 0.048, 19.495], [2.256, 20.396, 19.479], [2.185, 2.97, 19.548], [2.136, 8.972, 19.53], [2.234, 14.624, 19.568], [0.117, 5.549, 21.383], [2.884, 2.923, 21.441], [0.047, 17.189, 21.496], [2.996, 14.698, 21.398], [7.586, 15.654, 23.454], [5.355, 14.635, 23.425], [8.714, 13.467, 23.451], [7.697, 18.05, 23.117], [9.886, 16.772, 23.59], [8.206, 20.907, 23.298], [6.153, 19.87, 23.237], [9.725, 19.164, 22.819], [7.036, 22.937, 23.349], [10.476, 21.792, 23.282], [8.246, 26.036, 23.742], [6.025, 25.052, 23.405], [9.388, 23.915, 23.103], [7.473, 28.247, 23.374], [4.801, 27.074, 23.267], [8.513, 31.482, 23.383], [6.33, 30.407, 23.412], [9.694, 29.524, 23.132], [7.46, 33.526, 23.359], [5.226, 32.454, 23.336], [6.423, 35.636, 23.367], [9.783, 34.53, 23.1], [9.379, 15.075, 25.109], [7.084, 14.064, 25.096], [4.784, 12.985, 25.076], [8.356, 17.201, 25.213], [6.013, 16.184, 25.1], [9.773, 20.316, 25.013], [7.529, 19.33, 25.048], [5.257, 18.34, 24.954], [8.756, 22.444, 25.017], [6.423, 21.39, 25.07], [10.005, 25.548, 25.105], [7.596, 24.444, 25.137], [5.306, 23.444, 25.02], [9.042, 27.76, 25.1], [6.535, 26.672, 25.103], [10.227, 30.876, 25.064], [7.949, 29.822, 25.067], [5.602, 28.775, 24.98], [9.222, 33.012, 25.022], [6.893, 31.948, 25.104], [8.105, 35.029, 25.102], [5.799, 34.019, 25.035], [7.775, 15.625, 26.818], [5.458, 14.575, 26.818], [8.805, 13.525, 26.818], [6.745, 17.726, 26.818], [10.092, 16.675, 26.818], [8.033, 20.876, 26.818], [5.715, 19.826, 26.818], [9.062, 18.776, 26.818], [7.003, 22.976, 26.818], [10.35, 21.926, 26.818], [8.29, 26.127, 26.818], [5.973, 25.076, 26.818], [9.32, 24.026, 26.818], [7.26, 28.227, 26.818], [4.943, 27.177, 26.818], [8.548, 31.377, 26.818], [6.23, 30.327, 26.818], [9.578, 29.277, 26.818], [7.518, 33.478, 26.818], [5.2, 32.427, 26.818], [6.488, 35.578, 26.818], [9.835, 34.528, 26.818], [9.449, 15.1, 28.551], [7.132, 14.05, 28.551], [4.814, 13.0, 28.551], [8.419, 17.2, 28.551], [6.102, 16.15, 28.551], [9.706, 20.351, 28.551], [7.389, 19.301, 28.551], [5.072, 18.251, 28.551], [8.676, 22.451, 28.551], [6.359, 21.401, 28.551], [9.964, 25.602, 28.551], [7.646, 24.551, 28.551], [5.329, 23.501, 28.551], [8.934, 27.702, 28.551], [6.616, 26.652, 28.551], [10.221, 30.852, 28.551], [7.904, 29.802, 28.551], [5.587, 28.752, 28.551], [9.191, 32.952, 28.551], [6.874, 31.902, 28.551], [8.161, 35.053, 28.551], [5.844, 34.003, 28.551]]}, "structure_relaxed_by_DFT": {"cell_angstrom": [[5.665, 0.0, 0.0], [0.0, 23.103, 0.0], [0.0, 0.0, 34.051]], "elements": ["Sc", "Sc", "Sc", "Sc", "O", "O", "O", "O", "O", "O", "O", "O", "La", "La", "La", "La", "La", "La", "La", "La", "O", "O", "O", "O", "O", "O", "O", "O", "O", "O", "O", "O", "O", "O", "O", "O", "Sc", "Sc", "Sc", "Sc", "Sc", "Sc", "Sc", "Sc", "O", "O", "O", "O", "O", "O", "O", "O", "La", "La", "La", "La", "La", "La", "La", "La", "O", "O", "O", "O", "O", "O", "O", "O", "O", "O", "O", "O", "O", "O", "O", "O", "Sc", "Sc", "Sc", "Sc", "Sc", "Sc", "Sc", "Sc", "O", "O", "O", "O", "O", "O", "O", "O", "La", "La", "La", "La", "La", "La", "La", "La", "O", "O", "O", "O", "O", "O", "O", "O", "O", "O", "O", "O", "O", "O", "O", "O", "Sc", "Sc", "Sc", "Sc", "Sc", "Sc", "Sc", "Sc", "O", "O", "O", "O", "O", "O", "O", "O", "La", "La", "La", "La", "La", "La", "La", "La", "O", "O", "O", "O", "O", "O", "O", "O", "O", "O", "O", "O", "O", "O", "O", "O", "Sc", "Sc", "Sc", "Sc", "Ni", "Ni", "Ni", "Ni", "Ni", "Ni", "Ni", "Ni", "Ni", "Ni", "Ni", "Ni", "Ni", "Ni", "Ni", "Ni", "Ni", "Ni", "Ni", "Ni", "Ni", "Ni", "Ni", "Ni", "Ni", "Ni", "Ni", "Ni", "Ni", "Ni", "Ni", "Ni", "Ni", "Ni", "Ni", "Ni", "Ni", "Ni", "Ni", "Ni", "Ni", "Ni", "Ni", "Ni", "Ni", "Ni", "Ni", "Ni", "Ni", "Ni", "Ni", "Ni", "Ni", "Ni", "Ni", "Ni", "Ni", "Ni", "Ni", "Ni", "Ni", "Ni", "Ni", "Ni", "Ni", "Ni", "Ni", "Ni", "Ni", "Ni", "Ni", "Ni", "Ni", "Ni", "Ni", "Ni", "Ni", "Ni", "Ni", "Ni", "Ni", "Ni", "Ni", "Ni", "Ni", "Ni", "Ni", "Ni"], "positions_angstrom": [[2.74, 2.979, 5.5], [2.74, 8.755, 5.5], [2.74, 14.53, 5.5], [2.74, 20.306, 5.5], [1.393, 1.767, 5.837], [1.393, 7.543, 5.837], [1.393, 13.319, 5.837], [1.393, 19.094, 5.837], [1.782, 4.508, 5.894], [1.782, 10.283, 5.894], [1.782, 16.059, 5.894], [1.782, 21.835, 5.894], [2.696, 0.258, 7.429], [2.696, 6.034, 7.429], [2.696, 11.81, 7.429], [2.696, 17.586, 7.429], [0.179, 3.242, 7.424], [0.179, 9.017, 7.424], [0.179, 14.793, 7.424], [0.179, 20.569, 7.424], [3.546, 2.675, 7.278], [3.546, 8.45, 7.278], [3.546, 14.226, 7.278], [3.546, 20.002, 7.278], [4.959, 5.476, 7.501], [4.959, 11.252, 7.501], [4.959, 17.028, 7.501], [4.959, 22.804, 7.501], [1.659, 4.567, 9.017], [1.659, 10.343, 9.017], [1.659, 16.119, 9.017], [1.659, 21.894, 9.017], [1.191, 1.709, 8.992], [1.191, 7.485, 8.992], [1.191, 13.261, 8.992], [1.191, 19.037, 8.992], [2.867, 2.889, 9.463], [2.867, 8.665, 9.463], [2.867, 14.441, 9.463], [2.867, 20.216, 9.463], [5.61, 0.015, 9.402], [5.61, 5.791, 9.402], [5.61, 11.566, 9.402], [5.61, 17.342, 9.402], [3.99, 1.208, 9.883], [3.99, 6.984, 9.883], [3.99, 12.759, 9.883], [3.99, 18.535, 9.883], [4.49, 4.072, 9.923], [4.49, 9.847, 9.923], [4.49, 15.623, 9.923], [4.49, 21.399, 9.923], [2.88, 5.53, 11.47], [2.88, 11.305, 11.47], [2.88, 17.081, 11.47], [2.88, 22.857, 11.47], [5.61, 2.636, 11.471], [5.61, 8.411, 11.471], [5.61, 14.187, 11.471], [5.61, 19.963, 11.471], [2.289, 3.058, 11.447], [2.289, 8.834, 11.447], [2.289, 14.61, 11.447], [2.289, 20.385, 11.447], [0.55, 0.185, 11.461], [0.55, 5.961, 11.461], [0.55, 11.737, 11.461], [0.55, 17.512, 11.461], [4.507, 4.068, 13.063], [4.507, 9.844, 13.063], [4.507, 15.619, 13.063], [4.507, 21.395, 13.063], [3.99, 1.18, 13.063], [3.99, 6.956, 13.063], [3.99, 12.732, 13.063], [3.99, 18.507, 13.063], [0.0, 0.0, 13.481], [0.0, 5.776, 13.481], [0.0, 11.552, 13.481], [0.0, 17.327, 13.481], [2.832, 2.888, 13.481], [2.832, 8.664, 13.481], [2.832, 14.439, 13.481], [2.832, 20.215, 13.481], [1.165, 1.709, 13.922], [1.169, 7.474, 13.907], [1.165, 13.248, 13.919], [1.172, 19.024, 13.899], [1.669, 4.59, 13.915], [1.663, 10.361, 13.895], [1.675, 16.136, 13.901], [1.669, 21.919, 13.891], [2.77, 0.257, 15.48], [2.765, 6.055, 15.498], [2.75, 11.784, 15.496], [2.795, 17.594, 15.471], [0.065, 3.146, 15.507], [0.064, 8.892, 15.492], [0.055, 14.7, 15.484], [0.068, 20.447, 15.474], [3.386, 2.714, 15.531], [3.393, 8.518, 15.517], [3.376, 14.234, 15.516], [3.401, 20.045, 15.471], [5.115, 5.604, 15.532], [5.08, 11.357, 15.526], [5.143, 17.16, 15.496], [5.096, 22.916, 15.49], [1.697, 4.614, 17.135], [1.629, 10.36, 17.046], [1.721, 16.171, 17.105], [1.671, 21.907, 17.028], [1.128, 1.709, 17.117], [1.221, 7.455, 17.046], [1.097, 13.292, 17.143], [1.22, 19.019, 17.064], [2.815, 2.892, 17.545], [2.804, 8.708, 17.574], [2.838, 14.458, 17.504], [2.853, 20.248, 17.486], [5.666, 23.052, 17.484], [0.026, 5.807, 17.529], [5.63, 11.486, 17.546], [0.051, 17.346, 17.491], [3.971, 1.14, 17.989], [4.057, 7.044, 17.987], [3.935, 12.705, 18.054], [4.069, 18.558, 17.85], [4.511, 4.074, 18.066], [4.484, 9.855, 18.108], [4.55, 15.6, 17.866], [4.533, 21.377, 17.933], [2.95, 5.634, 19.515], [2.777, 11.28, 19.746], [2.952, 17.334, 19.453], [2.822, 22.77, 19.613], [5.528, 2.321, 19.536], [-0.084, 8.507, 19.719], [5.62, 14.031, 19.366], [0.035, 20.1, 19.551], [3.792, 1.156, 21.166], [1.958, 4.81, 21.546], [3.577, 12.766, 21.619], [1.991, 16.602, 21.754], [4.36, 18.648, 20.97], [4.644, 3.918, 21.184], [4.243, 6.876, 21.226], [4.59, 15.681, 20.766], [0.65, 6.19, 19.512], [0.593, 11.722, 19.536], [0.655, 17.669, 19.512], [0.585, 0.009, 19.493], [2.291, 20.406, 19.474], [2.174, 2.951, 19.54], [2.151, 8.978, 19.54], [2.216, 14.629, 19.537], [0.104, 5.56, 21.336], [2.869, 2.94, 21.414], [0.043, 17.182, 21.409], [2.983, 14.714, 21.343], [7.634, 15.659, 23.467], [5.384, 14.646, 23.483], [8.698, 13.486, 23.448], [7.681, 18.078, 23.138], [9.925, 16.791, 23.595], [8.145, 20.81, 23.366], [6.055, 19.799, 23.388], [9.704, 19.163, 22.734], [7.032, 22.918, 23.375], [10.421, 21.788, 23.345], [8.268, 26.04, 23.767], [6.054, 25.046, 23.445], [9.418, 23.945, 23.089], [7.404, 28.223, 23.392], [4.798, 27.05, 23.265], [8.529, 31.477, 23.367], [6.309, 30.374, 23.477], [9.667, 29.465, 23.161], [7.442, 33.51, 23.397], [5.219, 32.441, 23.374], [6.44, 35.63, 23.43], [9.792, 34.514, 23.096], [9.387, 15.078, 25.137], [7.091, 14.049, 25.13], [4.769, 12.977, 25.086], [8.365, 17.198, 25.232], [6.034, 16.176, 25.131], [9.758, 20.312, 25.058], [7.476, 19.304, 25.143], [5.166, 18.3, 25.074], [8.737, 22.434, 25.035], [6.413, 21.396, 25.099], [10.019, 25.557, 25.134], [7.6, 24.441, 25.152], [5.302, 23.446, 25.055], [9.032, 27.756, 25.117], [6.543, 26.652, 25.134], [10.215, 30.868, 25.085], [7.964, 29.825, 25.084], [5.594, 28.756, 25.031], [9.197, 32.991, 25.047], [6.887, 31.935, 25.126], [8.12, 35.025, 25.119], [5.8, 34.018, 25.071], [7.775, 15.621, 26.871], [5.458, 14.571, 26.871], [8.805, 13.521, 26.871], [6.746, 17.721, 26.871], [10.093, 16.671, 26.871], [8.033, 20.872, 26.871], [5.716, 19.822, 26.871], [9.063, 18.771, 26.871], [7.003, 22.972, 26.871], [10.35, 21.922, 26.871], [8.29, 26.122, 26.871], [5.973, 25.072, 26.871], [9.32, 24.022, 26.871], [7.26, 28.223, 26.871], [4.943, 27.172, 26.871], [8.548, 31.373, 26.871], [6.23, 30.323, 26.871], [9.578, 29.273, 26.871], [7.518, 33.473, 26.871], [5.201, 32.423, 26.871], [6.488, 35.574, 26.871], [9.835, 34.523, 26.871], [9.449, 15.096, 28.604], [7.132, 14.046, 28.604], [4.814, 12.996, 28.604], [8.419, 17.196, 28.604], [6.102, 16.146, 28.604], [9.707, 20.347, 28.604], [7.389, 19.296, 28.604], [5.072, 18.246, 28.604], [8.677, 22.447, 28.604], [6.359, 21.397, 28.604], [9.964, 25.597, 28.604], [7.647, 24.547, 28.604], [5.329, 23.497, 28.604], [8.934, 27.698, 28.604], [6.617, 26.647, 28.604], [10.222, 30.848, 28.604], [7.904, 29.798, 28.604], [5.587, 28.748, 28.604], [9.192, 32.948, 28.604], [6.874, 31.898, 28.604], [8.162, 35.048, 28.604], [5.844, 33.998, 28.604]]}, "notes_on_the_results": {"warnings": ["The lowest reconstruction that was found lies 0.07 J/m² below the bare slab to which the work to part is counted, but doesn't fit this cell. So the work may be up to that much too high. The searches were short, so there may be lower ones."]}, "run_times": ["search of a film's placings with PET-MAD (248 atoms): 429 s on 16 vCPUs (AMD EPYC).", "r²SCAN+rVV10 relaxation of a slab (248 atoms): 2,983 s on 60 vCPUs (AMD EPYC).", "r²SCAN+rVV10 relaxation of a slab, 4 runs (88 to 160 atoms): 371 to 4,663 s each on 16 vCPUs (AMD EPYC, Intel Xeon).", "r²SCAN+rVV10 single point of a bare slab, 2 runs (160 atoms): 89 to 123 s each on 16 vCPUs (AMD EPYC, Intel Xeon).", "r²SCAN+rVV10 single point of a bare film, with spin, in the DFT code, 2 runs (88 atoms): 320 to 342 s each on 32 vCPUs (Intel Xeon).", "r²SCAN+rVV10 single point of a joined cell, with spin, in the DFT code, 2 runs (248 atoms): 1,523 to 1,527 s each on 32 vCPUs (Intel Xeon).", "r²SCAN+rVV10 single point of a crystal (20 atoms): 7 s on 16 vCPUs (AMD EPYC).", "HSE06 single point of a crystal (20 atoms): 34 s on 16 vCPUs (Intel Xeon).", "search of a film's placings with PET-MAD (248 atoms): 325 s on 16 vCPUs (AMD EPYC).", "relaxation, with no result as it ran out of memory: 1,600 s on 32 vCPUs (AMD EPYC).", "r²SCAN+rVV10 relaxation of a joined cell, with spin, in the DFT code (248 atoms): 2,023 s on 60 vCPUs (AMD EPYC).", "r²SCAN+rVV10 relaxation of a bare slab, 2 runs (160 atoms): 385 to 1,625 s each on 16 vCPUs (AMD EPYC, Intel Xeon).", "r²SCAN+rVV10 relaxation of a bare film, with spin, in the DFT code, 3 runs (88 atoms): 1,322 to 4,934 s each on 32 vCPUs (AMD EPYC, Intel Xeon)."]}